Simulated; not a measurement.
{"formula": "Ba4LuIr3O12", "space_group": "R-3m", "property": "relaxed structure and formation energy", "method": {"name": "r²SCAN", "program": "Our DFT code, and our DFT code for spin–orbit coupling, in r²SCAN's locally collinear form", "known_error": "On oxides and halides in our tests, it missed measured formation enthalpies by 0.07 eV per atom and volumes by 1% on average. Its competing phases and elements may have used any of our builds. Put on one zero, their energies agreed within 0.13 meV per atom in nine of ten, but about one magnetic run in fifty ended in another state."}, "notes": ["A learned potential took the relaxation's first steps, and DFT finished it. No distortion of lower symmetry was looked for, except any that an order of spins or orbitals brings, so the crystal may be unstable against one.", "The hull is built from a list of measured and predicted phases of these elements, in the same method. Most of those were relaxed by a learned potential and then loosely by DFT, which in a few left the potential's cell as it was.", "In our tests the cohesive energies of 22 transition metals missed by 0.4 eV per atom on average, and a compound carries its elements' errors in proportion.", "The states at the Fermi level are averaged over about 0.1 eV.", "A label such as Ba1 counts that element's sites, in the structure's order.", "The formation energy is relative to bcc Ba, hcp Lu (ferromagnetic in r²SCAN, unlike the real metal; the moments lower that metal by about 25 meV per Lu atom), fcc Ir and O₂ molecules.", "Without a U, r²SCAN can turn an insulating oxide or halide with moments into a metal.", "The magnetic orders were compared without spin–orbit coupling, which is strong on Ir, and can change which is lowest.", "r²SCAN can give a metal moments that are too large, or that the real one lacks, and can choose the wrong order."], "structure": {"cell": {"a": 5.854, "c": 29.118}, "sites": [["Ba", "6c", 0, 0, 0.1283], ["Ba", "6c", 0, 0, 0.2871], ["Lu", "3a", 0, 0, 0], ["Ir", "3b", 0, 0, 0.5], ["Ir", "6c", 0, 0, 0.4134], ["O", "18h", 0.1575, 0.8425, 0.4573], ["O", "18h", 0.1589, 0.8411, 0.6242]], "relaxed_in": "r²SCAN", "before_relaxation": {"source": "a guess, made by putting other elements into another crystal's structure, and relaxing or resizing it with learned potentials", "space_group": "C2/m", "cell": {"a": 10.192, "b": 5.867, "c": 10.236, "beta": 110.08}, "sites": [["Ba", "4i", 0.1293, 0, 0.3864], ["Ba", "4i", 0.2865, 0, 0.8624], ["Lu", "2a", 0, 0, 0], ["Ir", "2d", 0, 0.5, 0.5], ["Ir", "4i", 0.4165, 0, 0.2414], ["O", "4i", 0.2199, 0, 0.1235], ["O", "4i", 0.381, 0, 0.6234], ["O", "8j", 0.0398, 0.261, 0.8697], ["O", "8j", 0.1215, 0.2619, 0.6293]]}}, "values": {"formation_energy_eV_per_atom": -2.24, "energy_above_hull_meV_per_atom": 0, "cohesive_energy_eV_per_atom": 5.64, "band_gap_eV": 0.0, "states_at_fermi_level_per_eV_per_atom": 0.37, "unenhanced_sommerfeld_coefficient_mJ_per_K2_per_mol_of_atoms": 0.87, "density_g_per_cm3": 8.61, "volume_Å3_per_atom": 14.4, "magnetic_order": "antiferromagnetic", "kind_of_order_is_decided_in_this_method": true, "net_moment_μB_per_formula_unit": 0.0, "formation_energy_with_spin_orbit_eV_per_atom": -2.257, "band_gap_with_spin_orbit_eV": 0.0, "states_at_fermi_level_with_spin_orbit_per_eV_per_atom": null, "dimensions_of_bonding": 3, "is_polar": false, "nearest_neighbours_Å": {"Ir–O": 1.95, "Lu–O": 2.16, "Ba–O": 2.88}, "neighbours": {"Ba1 and Ba2": "12 O at 2.88 to 3.06 Å", "Lu": "6 O at 2.16 Å [LuO₆ octahedron]", "Ir1": "6 O at 2.02 Å and 2 Ir at 2.52 Å [IrO₆ octahedron, angles 86 to 94°]", "Ir2": "6 O (3 at 1.95 and 3 at 2.04 Å) and 1 Ir at 2.52 Å [IrO₆ octahedron, angles 85 to 92°]", "O1": "2 Ir at 2.02 and 2.04 Å (77° apart) and 4 Ba (1 at 2.88, 2 at 2.93 and 1 at 2.96 Å)", "O2": "1 Ir at 1.95 Å, 1 Lu at 2.16 Å and 4 Ba (2 at 2.93, 1 at 3.04 and 1 at 3.06 Å)"}, "shortest_distances_of_other_pairs_Å": {"Ba–Ir": 3.52, "Ba–Lu": 3.64}, "lowest_mixture_of_other_formulas": [{"formula": "Ba3LuIr2O9", "space_group": "P6_3/mmc", "share_of_atoms": 0.75, "formation_energy_eV_per_atom": -2.374, "structure_is_from": "the Materials Project"}, {"formula": "BaIrO3", "space_group": "Pnma", "share_of_atoms": 0.25, "formation_energy_eV_per_atom": -1.826, "structure_is_from": "our own calculations"}], "energy_above_that_mixture_meV_per_atom": -3}, "notes_on_the_results": {"notes": ["The values with spin–orbit coupling rest on a further run, with no atom moved and the spins started along c. All the others leave it out. In our tests on six compounds, our DFT code and VASP differed by 0.01 eV per atom on average in the coupling's effect on the formation energy. The states vary steeply with energy near the Fermi level, so their average can be far from the density at that level itself.", "The crystal's relaxation began in space group C2/m with 20 atoms in the primitive cell, and ended within 0.03 Å of the higher symmetry of space group R-3m.", "Through its 12 O, Ba1 shares faces with 7 Ba, 1 Lu and 6 Ir, and corners with 9 Ba and 3 Ir. Through its 12 O, Ba2 shares faces with 7 Ba, 3 Lu and 4 Ir, and corners with 9 Ba and 3 Ir. Through its 6 O, Lu shares faces with 8 Ba, and corners with 6 Ir. Through its 6 O, Ir1 shares faces with 6 Ba and 2 Ir, and corners with 6 Ba. Through its 6 O, Ir2 shares faces with 7 Ba and 1 Ir, and corners with 3 Ba and 3 Lu.", "The BaIrO₃ in the mixture lies 11 meV per atom below a measured form, which is in space group C2/m (COD 4124001).", "Another structure of this formula, one built by analogy with a form of Ba₄NdIr₃O₁₂, in space group C2/m, is level with the crystal, and has nearly the same volume.", "Its Fermi level lies about 0.4 eV below a gap of about 0.3 eV, with 4 holes between them for every 40 atoms.", "With spin–orbit coupling, Ir's spin density can point many ways within each atom, and r²SCAN has no unique form for that. The run with it takes the locally collinear form, which follows the spin's direction at each point. The gap and Ir's spin can depend strongly on that choice, and on the code. The projected form, which is our DFT code's default and takes only the spin along one axis, tends to give narrower gaps, and the multicollinear form wider ones. None is known to be the most accurate. We haven't tested this form's energies or densities of states against another code."]}, "run_times": {"relaxation_and_ground_state": ["The learned potential PET-MAD, first guess at the structure, which DFT may not use (20 atoms): 13 s on 4 vCPUs (AMD EPYC).", "Our DFT code, r²SCAN single point, 2 runs (20 atoms): 21 s (96 k-points, light settings) and 33 s (32 k-points, spin-polarised) on 4 vCPUs (Intel Xeon).", "Our DFT code, r²SCAN single point, 12 runs (spin-polarised, light settings): from 12 s (20 atoms, 96 k-points) to 2.0 min (80 atoms, 36 k-points) on 16 vCPUs (Intel Xeon), summing to 7.7 min.", "Our DFT code, r²SCAN relaxation, 6 runs: from 25 s (20 atoms, 160 k-points, 9 steps) to 4.4 min (40 atoms, 80 k-points, spin-polarised, 12 steps) on 16 vCPUs, summing to 10 min.", "Our DFT code, r²SCAN single point with band energies (40 atoms, 200 k-points, bands at 136 k-points, spin-polarised): 2.5 min on 16 vCPUs (Intel Xeon).", "Our DFT code, r²SCAN single point (40 atoms, 50 k-points, with the density of states on a finer mesh, spin-polarised): 4.9 min on 16 vCPUs (Intel Xeon).", "Our DFT code, r²SCAN+SOC single point (40 atoms, 50 k-points, with the density of states on a finer mesh): 25 min on 16 vCPUs (Intel Xeon).", "Together these used 14 vCPU-hours."]}}